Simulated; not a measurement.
{"formula": "RuZn", "space_group": "P4/nmm", "property": "electric field gradients and quadrupole couplings", "method": {"name": "r²SCAN", "program": "dft", "known_error": "In our tests on 74 crystals, 83 quadrupole couplings of various elements lay typically 10% from the measured ones, and within 25% four times in five, though small ones can be far off."}, "notes": ["The gradients are for atoms at rest. Vzz is the tensor's principal value of largest size. A coupling is the size of eQVzz/h, for the isotope's tabulated quadrupole moment Q (Stone, IAEA, INDC(NDS)-0833, 2021)."], "caution": "Some of these results are doubtful; see the notes after them.", "values": {"sites": {"Ru": {"Vzz_1e21_V_per_m2": -1.32, "asymmetry": 0.0, "isotope": "101Ru", "quadrupole_coupling_size_MHz": 14.7, "highest_NQR_line_MHz": 4.41}, "Zn": {"Vzz_1e21_V_per_m2": 1.13, "asymmetry": 0.0, "Vzz_axis": "along c", "isotope": "67Zn", "quadrupole_coupling_size_MHz": 3.35, "highest_NQR_line_MHz": 1.0}}}, "structure": {"origin_choice": 2, "cell": {"a": 2.832, "c": 6.733}, "sites": [["Ru", "2c", 0.25, 0.25, 0.1209], ["Zn", "2c", 0.25, 0.25, 0.6258]], "relaxed_in": "r²SCAN", "starting_structure": "a calculated one from the Open Quantum Materials Database"}, "ground_state": {"method": "r²SCAN", "program": "dft", "energy_above_hull_meV_per_atom": 44, "magnetic_order": "none"}, "notes_on_the_results": {"notes": ["At Ru, a coarser mesh of k-points may change the gradient by up to a quarter, or by 0.04 × 10²¹ V/m² where it is small."]}, "run_times": {"this_property": ["r²SCAN single point with electric field gradients (4 atoms, 18,502 k-points): 15 s on 16 vCPUs (AMD EPYC).", "r²SCAN single point with electric field gradients (4 atoms, 7,056 k-points): 24 s on 4 vCPUs (AMD EPYC).", "Together these used 5.6 vCPU-minutes."]}}